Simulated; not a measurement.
{"formula": "C13H12ClN3O3", "space_group": "Cc", "property": "relaxed structure and formation energy", "method": {"name": "r²SCAN+rVV10", "program": "dft", "known_error": "On molecular and organic crystals with hydrogen in our tests, none with a Hubbard U, it put 14 formation energies 0.1 eV per atom below their measured enthalpies, and made volumes 5% too small, on average. Its competing phases and elements may have used any of our builds. Put on one zero, their energies agreed within 0.13 meV per atom in nine of ten, but about one magnetic run in fifty ended in another state."}, "notes": ["The hull is built from a list of measured and predicted phases of these elements, in the same method. Most of those were relaxed by a learned potential and then loosely by DFT, which in a few left the potential's cell as it was.", "The formation energy leaves out zero-point energy, which matters with so much hydrogen, and in our tests those of compounds rich in N–H bonds lay 0.06 to 0.19 eV per atom below their measured enthalpies.", "The cohesive energy is relative to free atoms, and not to free molecules.", "An organic compound can lie far above the hull and still keep, since its bonds change only over high barriers.", "The groups are judged by their atoms' distances, and leave out bonds to metals.", "A label such as C1 counts that element's sites, in the structure's order.", "The formation energy is relative to graphite, H₂ molecules, O₂ molecules, N₂ molecules and Cl₂ molecules.", "Our list of phases has no other structure of this formula, so none was compared.", "In a crystal of molecules, the gap in r²SCAN+rVV10 was typically 35 to 45% narrower than by G₀W₀ in our tests."], "values": {"formation_energy_eV_per_atom": -0.211, "energy_above_hull_meV_per_atom": 274, "cohesive_energy_eV_per_atom": 4.98, "band_gap_eV": 2.56, "gap_is_direct": false, "least_direct_gap_eV": 2.72, "density_g_per_cm3": 1.59, "volume_Å3_per_atom": 9.56, "magnetic_order": "none", "covalent_groups_of_non_metals_per_formula_unit": {"C13H10ClN3O2": 1, "H2O": 1}, "dimensions_of_bonding": 0, "is_polar": true, "nearest_neighbours_Å": {"H–O": 0.97, "H–N": 1.04, "C–H": 1.08, "C–O": 1.23, "C–N": 1.29, "C–C": 1.38, "C–Cl": 1.74}, "neighbours": {"C1": "1 N at 1.32 Å, 1 C at 1.39 Å (N–C–C 125°) and 1 Cl at 1.74 Å", "C2, C3, C10, C11, C12 and C13": "1 H at 1.08 to 1.09 Å and 2 C at 1.38 to 1.40 Å (C–C–C 117 to 121°)", "C4 and C7": "1 H at 1.09 Å, 1 N at 1.29 to 1.33 Å and 1 C at 1.40 to 1.44 Å (N–C–C 121 to 123°)", "C5 and C8": "3 C at 1.40 to 1.48 Å", "C6": "1 O at 1.23 Å, 1 N at 1.36 Å and 1 C at 1.48 Å", "C9": "1 O at 1.35 Å and 2 C at 1.39 and 1.41 Å", "H1, H2, H7, H8, H9, H10, H11 and H12": "1 C at 1.08 to 1.09 Å", "H3": "1 O at 0.98 Å, facing 1 O at 1.71 Å (O–H···O 178°)", "H4": "1 N at 1.04 Å, facing 1 O at 1.80 Å (N–H···O 163°)", "H5": "1 O at 0.97 Å, facing 1 O at 1.92 Å (O–H···O 161°)", "H6": "1 O at 1.00 Å, facing 1 N at 1.66 Å (O–H···N 148°)", "O1": "1 C at 1.23 Å", "O2": "2 H at 0.97 and 0.98 Å (105° apart)", "O3": "1 H at 1.00 Å and 1 C at 1.35 Å", "N1": "2 C at 1.32 and 1.33 Å (117° apart)", "N2": "1 H at 1.04 Å, 1 C at 1.36 Å and 1 N at 1.36 Å (C–N–N 120°)", "N3": "1 C at 1.29 Å and 1 N at 1.36 Å (C–N–N 117°)", "Cl": "1 C at 1.74 Å"}, "lowest_mixture_of_other_formulas": [{"formula": "C", "share_of_atoms": 0.375}, {"formula": "(NH4)2CO3·H2O", "space_group": "Pnma", "share_of_atoms": 0.266, "formation_energy_eV_per_atom": -0.855, "structure_is_from": "OQMD"}, {"formula": "NH4Cl", "space_group": "P-43m", "share_of_atoms": 0.188, "formation_energy_eV_per_atom": -0.706, "structure_is_from": "the Materials Project"}, {"formula": "NH4CH2O2N", "space_group": "Ibam", "share_of_atoms": 0.172, "formation_energy_eV_per_atom": -0.731, "structure_is_from": "the Materials Project"}], "energy_above_that_mixture_meV_per_atom": 274}, "structure": {"cell": {"a": 27.54, "b": 3.658, "c": 12.144, "beta": 91.17}, "sites": [["C", "4a", 0, -0.0023, 0], ["C", "4a", -0.0011, 0.0599, 0.6132], ["C", "4a", 0.0404, 0.0274, 0.1737], ["C", "4a", 0.0769, 0.2167, 0.0052], ["C", "4a", 0.0806, 0.1644, 0.1189], ["C", "4a", 0.1241, 0.2743, 0.1849], ["C", "4a", 0.2448, 0.4411, 0.1158], ["C", "4a", 0.2888, 0.3933, 0.6576], ["C", "4a", 0.2932, 0.2616, 0.7666], ["C", "4a", 0.3284, 0.3543, 0.5878], ["C", "4a", 0.3362, 0.0979, 0.8032], ["C", "4a", 0.3709, 0.1869, 0.6237], ["C", "4a", 0.3745, 0.0589, 0.7317], ["H", "4a", 0.0421, -0.0126, 0.2624], ["H", "4a", 0.1061, 0.3349, 0.9583], ["H", "4a", 0.1619, 0.2242, 0.3814], ["H", "4a", 0.1688, 0.1542, 0.0523], ["H", "4a", 0.2122, 0.0469, 0.403], ["H", "4a", 0.2285, 0.4146, 0.7951], ["H", "4a", 0.2439, 0.3526, 0.0302], ["H", "4a", 0.3249, 0.4609, 0.5046], ["H", "4a", 0.3388, -0.002, 0.8871], ["H", "4a", 0.4008, 0.1532, 0.5682], ["H", "4a", 0.4072, 0.0774, 0.2607], ["H", "4a", 0.4669, 0.3313, 0.1516], ["O", "4a", 0.1211, 0.3673, 0.2822], ["O", "4a", 0.1844, 0.1447, 0.4407], ["O", "4a", 0.256, 0.2933, 0.8368], ["N", "4a", 0.0369, 0.1345, 0.9466], ["N", "4a", 0.1663, 0.2741, 0.1292], ["N", "4a", 0.2071, 0.4137, 0.1773], ["Cl", "4a", 0.4492, 0.3821, 0.9191]], "relaxed_in": "r²SCAN+rVV10", "before_relaxation": {"source": "a measured one from the Crystallography Open Database", "space_group": "Cc", "cell": {"a": 28.125, "b": 3.819, "c": 12.281, "beta": 92.76}, "sites": [["C", "4a", 0, 0.0102, 0], ["C", "4a", 0.0012, 0.0306, 0.6115], ["C", "4a", 0.0421, 0.0634, 0.1693], ["C", "4a", 0.0748, 0.2258, 0.0013], ["C", "4a", 0.0802, 0.1921, 0.1136], ["C", "4a", 0.1244, 0.3042, 0.1771], ["C", "4a", 0.2419, 0.4582, 0.1127], ["C", "4a", 0.286, 0.3854, 0.655], ["C", "4a", 0.2919, 0.2639, 0.7621], ["C", "4a", 0.3234, 0.3452, 0.5857], ["C", "4a", 0.3347, 0.1093, 0.7974], ["C", "4a", 0.3655, 0.1893, 0.6215], ["C", "4a", 0.3707, 0.0731, 0.7269], ["H", "4a", 0.0444, 0.0412, 0.2448], ["H", "4a", 0.1001, 0.3162, 0.9638], ["H", "4a", 0.1604, 0.138, 0.3847], ["H", "4a", 0.1667, 0.192, 0.0577], ["H", "4a", 0.2081, 0.073, 0.3997], ["H", "4a", 0.2337, 0.3892, 0.803], ["H", "4a", 0.2398, 0.3749, 0.0414], ["H", "4a", 0.3199, 0.4248, 0.5142], ["H", "4a", 0.3389, 0.0305, 0.8689], ["H", "4a", 0.3902, 0.1631, 0.5744], ["H", "4a", 0.3991, 0.032, 0.251], ["H", "4a", 0.4752, 0.381, 0.1464], ["O", "4a", 0.1225, 0.4015, 0.2722], ["O", "4a", 0.1825, 0.1096, 0.4332], ["O", "4a", 0.2569, 0.294, 0.8333], ["N", "4a", 0.0349, 0.1337, 0.9443], ["N", "4a", 0.1647, 0.2987, 0.1226], ["N", "4a", 0.2058, 0.433, 0.1718], ["Cl", "4a", 0.4491, 0.3876, 0.923]]}}, "measured": ["Measured at 298 K: a = 28.125 Å, b = 3.819 Å, c = 12.281 Å and β = 92.76° (Acta Crystallographica E, 2007; COD 2215236). The relaxed volume is 7.2% smaller. In the measured cell, the relaxed fractional coordinates put every atom but H within 0.17 Å of its measured place, and every H within 0.35 Å. A measured place of H is often rough, above all where it was found with X-rays, which hardly see H and put it too near the atom that it is bonded to."], "notes_on_the_results": {"notes": ["DFT reaches this structure both by itself and after a learned potential has taken the relaxation's first steps. No distortion of lower symmetry was looked for, except any that an order of spins or orbitals brings, so the crystal may be unstable against one.", "Its volume ends 7% smaller than in the measured structure from which it began. The calculation leaves out thermal and zero-point expansion.", "The strongest bonds, judged by their lengths, form separate C₁₃H₁₀O₂N₃Cl and H₂O groups, and the shortest contact between those is H–O at 1.71 Å. Between atoms other than H it is O–O at 2.70 Å.", "No moments survive from a start with parallel spins.", "The band gap is indirect, from the zone-boundary point k = (1, 0, 0) to the zone-boundary point k = (0.5, 0.5, 0). The least direct gap lies at the zone-boundary point k = (1, 0, 0). Here k is in the reciprocal axes of the conventional cell."]}, "run_times": {"relaxation_and_ground_state": ["The learned potential PET-MAD, first guess at the structure, which DFT may not use (64 atoms): 38 s on 4 vCPUs (AMD EPYC).", "r²SCAN+rVV10 single point, 2 runs (64 atoms, 20 k-points, spin-polarised): 32 to 40 s each on 16 vCPUs (Intel Xeon).", "r²SCAN+rVV10 relaxation, 5 runs (64 atoms): from 38 s (40 k-points, 2 steps) to 63 s (20 k-points, 14 steps) on 16 vCPUs (Intel Xeon), summing to 4.2 min.", "r²SCAN+rVV10 single point with band energies, 2 runs (64 atoms, 40 k-points): 25 s (bands at 13 k-points) and 84 s (bands at 62 k-points) on 16 vCPUs (Intel Xeon).", "Together these used 2.0 vCPU-hours."]}}